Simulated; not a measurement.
{"formula": "Cu2SO4", "space_group": "Fddd", "property": "Seebeck coefficient against doping and temperature", "of": {"carriers": "holes"}, "method": {"name": "Boltzmann equation at a constant relaxation time, on HSE06's bands with spin–orbit coupling, as our own script fitted them to its levels and r²SCAN's", "program": "The DFT code and BoltzTraP2 26.3.1"}, "notes": ["BoltzTraP2 interpolated the bands from 192 k-points that symmetry leaves distinct, and misses further points near the edges by about 1 meV.", "Each mass is that of one parabolic band with as many holes and the same conductivity or Seebeck coefficient.", "The values without an axis are for grains of all orientations side by side.", "While one sign of carrier conducts, the coefficient depends on how the relaxation time changes with energy, and not on its length. The second set of values has scattering in proportion to the density of states, which in doped crystals missed measurements by more, nearly always falling short, and sometimes had the wrong sign.", "Doping only moves the Fermi level in the static crystal's bands, which is crude at 10²¹ per cm³. Phonon drag and polarons are left out, and whether the crystal can be so doped or so heated isn't calculated.", "The remaining notes are on the crystal's structure and ground state.", "r²SCAN binds monovalent Cu in oxides too weakly against divalent Cu and the metal, by about 0.1 eV for each Cu atom in our test against measurement. So it makes Cu₂O unstable against CuO and Cu, though the real one is stable.", "r²SCAN+rVV10 puts Cu's and Ag's filled d levels too high, so such a compound's gap is typically 0.8 to 1.5 eV too narrow, and can close."], "caution": "Some of these results are doubtful; see the notes after them.", "values": {"net_doping_per_cm3": [1e+18, 1e+19, 1e+20, 1e+21], "seebeck_coefficient_microvolt_per_K": {"300 K": [732, 534, 336, 145], "600 K": [794, 596, 397, 200], "900 K": [824, 626, 427, 228]}, "seebeck_coefficient_with_scattering_by_density_of_states_microvolt_per_K": {"300 K": [690, 493, 300, 132], "600 K": [780, 581, 384, 192], "900 K": [816, 618, 420, 223]}, "seebeck_coefficient_by_axis_microvolt_per_K": {"a": {"300 K": [736, 537, 340, 150], "600 K": [802, 603, 405, 208], "900 K": [835, 637, 438, 240]}, "b": {"300 K": [716, 518, 320, 130], "600 K": [777, 578, 380, 183], "900 K": [805, 607, 408, 209]}, "c": {"300 K": [745, 546, 348, 154], "600 K": [796, 597, 399, 198], "900 K": [817, 618, 420, 219]}}, "conductivity_over_relaxation_time_1e18_per_ohm_m_s": {"300 K": [0.0094, 0.094, 0.94, 8.8], "600 K": [0.0082, 0.082, 0.82, 7.9], "900 K": [0.0074, 0.074, 0.74, 7.1]}, "conductivity_over_relaxation_time_by_axis_1e18_per_ohm_m_s": {"a": {"300 K": [0.014, 0.14, 1.4, 13], "600 K": [0.013, 0.13, 1.3, 12], "900 K": [0.012, 0.12, 1.2, 12]}, "b": {"300 K": [0.0083, 0.083, 0.82, 7.1], "600 K": [0.0063, 0.063, 0.63, 5.8], "900 K": [0.0052, 0.052, 0.52, 4.9]}, "c": {"300 K": [0.006, 0.06, 0.6, 6.0], "600 K": [0.0056, 0.056, 0.56, 5.4], "900 K": [0.005, 0.05, 0.49, 4.8]}}, "fermi_level_below_the_valence_band_top_eV": {"300 K": [-0.16, -0.1, -0.04, 0.04], "600 K": [-0.37, -0.25, -0.13, 0.01], "900 K": [-0.59, -0.41, -0.23, -0.04]}, "conductivity_mass_in_electron_masses": {"300 K": [3.0, 3.0, 3.0, 3.2], "600 K": [3.4, 3.4, 3.4, 3.6], "900 K": [3.8, 3.8, 3.8, 3.9]}, "seebeck_mass_in_electron_masses": {"300 K": [6.3, 6.3, 6.3, 5.8], "600 K": [5.1, 5.1, 5.1, 4.8], "900 K": [4.3, 4.3, 4.3, 4.1]}, "highest_power_factor_over_relaxation_time_1e10_W_per_m_K2_s": {"300 K": 19, "600 K": 32, "900 K": 37}, "doping_at_that_power_factor_per_cm3": {"300 K": 7e+20, "600 K": 1e+21, "900 K": 1e+21}, "seebeck_coefficient_at_that_power_factor_microvolt_per_K": {"300 K": 170, "600 K": 200, "900 K": 228}, "gap_of_these_bands_eV": 2.99}, "structure": {"origin_choice": 2, "cell": {"a": 4.298, "b": 10.918, "c": 14.479}, "sites": [["Cu", "16g", 0.125, 0.125, 0.4303], ["S", "8a", 0.125, 0.125, 0.125], ["O", "32h", 0.0709, 0.2971, 0.4355]], "relaxed_in": "r²SCAN+rVV10", "starting_structure": "a calculated one from the Materials Project"}, "ground_state": {"method": "r²SCAN+rVV10", "program": "dft", "energy_above_hull_meV_per_atom": 86, "magnetic_order": "none"}, "notes_on_the_results": {"notes": ["The bands are r²SCAN's, corrected by a fit to HSE06's own levels at 40 k-points. Near the edges the fit misses a point that is left out of it by about 2 meV, on average.", "The bands have a gap of 2.99 eV, against a gap of 1.58 eV in r²SCAN with spin–orbit coupling.", "Within 0.3 eV of their top, the valence bands have maxima at a point near k = (0.18, 0.99, 0.99) (2 valleys) and at the zone-boundary point k = (0, 1, 0) (one valley, 0.02 eV lower). Here k is in the reciprocal axes of the conventional cell. Valleys with a barrier of under 15 meV between them count as one.", "The highest power factor is sought among the dopings of 10¹⁷ to 10²¹ per cm³ that give the coefficient the carriers' own sign, and leave the Fermi level within 0.5 eV of the gap. At 600 and 900 K it is still rising at one of those limits."], "on_the_method": {"known_error": "In our only tests with gaps over 1 eV in r²SCAN, on three oxides and TiCoSb, whose gaps reach 2.2 eV, it fell short of all 14 measured coefficients, typically by a third."}}, "run_times": {"this_property": ["r²SCAN single point, 2 runs (14 atoms): 10 s (81 k-points) and 18 s (240 k-points) on 4 vCPUs (AMD EPYC).", "r²SCAN single point with band energies (14 atoms, 81 k-points, bands at 95 k-points): 8 s on 16 vCPUs (AMD EPYC).", "r²SCAN single point with band energies, 2 runs (14 atoms, 81 k-points): 9 s (bands at 7 k-points) and 12 s (bands at 21 k-points) on 4 vCPUs (AMD EPYC).", "r²SCAN+SOC single point with band energies, 6 runs (14 atoms, 81 k-points): from 10 s (bands at 10 k-points) to 31 s (bands at 31 k-points) on 16 vCPUs (AMD EPYC), summing to 2.1 min.", "Gaussian-process model of a hybrid's correction to the bands, 3 runs: 1 to 2 s each on 4 vCPUs (AMD EPYC), summing to 4 s.", "HSE06+SOC single point with band energies, 2 runs (14 atoms, 24 k-points, light settings): 2.0 min (bands at 18 k-points) and 2.1 min (bands at 12 k-points) on 16 vCPUs (AMD EPYC).", "BoltzTraP2, band interpolation and Boltzmann transport (14 atoms, 6 bands, 192 irreducible k-points): 4 s on 4 vCPUs (AMD EPYC).", "BoltzTraP2, band interpolation and search for valleys (14 atoms, 6 bands, 192 irreducible k-points): 3 s on 4 vCPUs (AMD EPYC).", "Together these used 1.8 vCPU-hours."]}}